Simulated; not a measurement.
{"formula": "HgMn4S8", "space_group": "P-1", "property": "band gap", "method": {"name": "HSE06, without phonons or spin–orbit coupling", "program": "dft", "known_error": "In our tests on 44 magnetic insulators of 3d metals, HSE06 missed the measured gap, mostly an edge of absorption, by 0.7 eV on average, and was usually too wide."}, "notes": ["HSE06's band edges were sought on its k-mesh, at points where the ground state's bands lie at or near their edges, and where its own levels pointed to a narrower gap. So a place that symmetry doesn't fix is usually taken from those bands, and is only rough.", "HSE06 can hold up moments and open a false gap in a compound that is really a metal, as many with one d electron or a mixed valence are.", "HSE06 with spin–orbit coupling isn't set up here for magnets.", "Spin–orbit coupling, which is left out, may change this gap.", "Coordinates of k are in the reciprocal axes of the conventional cell.", "The remaining notes are on the crystal's structure and ground state.", "r²SCAN+rVV10 can give a metal moments that are too large, or that the real one lacks, and can choose the wrong order."], "caution": "The crystal's structure or ground state is in some doubt; see the notes after the results.", "structure": {"cell": {"a": 6.72, "b": 6.87, "c": 7.175, "alpha": 99.93, "beta": 103.44, "gamma": 118.57}, "sites": [["Hg", "1a", 0, 0, 0], ["Mn", "2i", 0.0026, 0.7494, 0.4923], ["Mn", "2i", 0.4952, 0.2226, 0.4954], ["S", "2i", 0.2238, 0.8104, 0.2812], ["S", "2i", 0.2453, 0.331, 0.3088], ["S", "2i", 0.2504, 0.1514, 0.6978], ["S", "2i", 0.2513, 0.6591, 0.6955]], "relaxed_in": "r²SCAN+rVV10", "starting_structure": "a calculated one from the Alexandria database"}, "values": {"band_gap_eV": 0.59, "gap_type": "indirect", "valence_top_at": "near k = (−0.33, 0.2, 0.22)", "conduction_bottom_at": "zone-boundary point k = (0.5, 0, −0.5)", "least_direct_gap_eV": 0.97, "least_direct_gap_at": "near k = (−0.41, 0.16, 0.43)", "band_gap_with_spin_orbit_eV": null}, "ground_state": {"method": "r²SCAN+rVV10", "program": "dft", "energy_above_hull_meV_per_atom": 52, "band_gap_eV": 0.0, "band_gap_with_spin_orbit_eV": 0.0, "magnetic_order": "antiferromagnetic"}, "notes_on_the_results": {"notes": ["The structure was relaxed as a metal's, since r²SCAN+rVV10 leaves it no gap.", "The remaining notes are on the crystal's structure and ground state.", "The crystal's relaxation moved far from the starting structure.", "The crystal's relaxation began in space group C2/m with 13 atoms in the primitive cell, and didn't keep that symmetry.", "The pattern of the opposed spins is in doubt, since the order that was lowest in rougher runs seems to lack a change of structure by which the ground state gained.", "The ground state's bands, in r²SCAN+rVV10, touch or overlap only slightly, and that functional can close a real gap."]}, "run_times": {"this_property": ["HSE06 single point with band energies, 4 runs (13 atoms, 4×4×4 k-mesh, spin-polarised): from 69 s (bands at 2 k-points) to 96 s (bands at 15 k-points) on 32 vCPUs (Intel Xeon), summing to 5.5 min.", "PBEsol+U single point, 6 runs (13 atoms, 12 k-points, spin-polarised): 8 to 15 s each on 4 vCPUs (Intel Xeon), summing to 69 s.", "PBEsol+U search for the lowest filling of the orbitals (13 atoms, 12 k-points, spin-polarised, light settings): 17 s on 4 vCPUs (Intel Xeon).", "Together these used 3.0 vCPU-hours."]}}